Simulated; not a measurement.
{"formula": "Ni3ZnGa3", "space_group": "R-3m", "property": "optical response and colour of a metal", "method": {"name": "r²SCAN", "program": "dft", "known_error": "In our tests on 21 metals, its reflectance near 633 nm missed the measured one by 4 percentage points in the median, but by 19 to 28 in copper, TiN and AuAl₂, and in an earlier test by 38 in VN."}, "notes": ["The spectrum is that of independent particles, without local fields or spin–orbit coupling. The free electrons' damping isn't calculated, but taken as 0.1 eV. The transitions between bands are smeared by 0.1 eV, and their lifetimes, which would smooth peaks and dips, are left out.", "A reflectance is a flat surface's at normal incidence, and the colour is that of its mirror reflection in daylight. They and ε are means over polarisations. The film is free-standing and has that mean ε, and the sunlight is AM1.5G. The sphere is far smaller than the wavelength, and a value for a range is a mean over photon energy.", "The lowest plasmon is taken as the first energy at which ε₁ rises through zero with an ε₂ under 2, or under 5 if that zero is sharp. The strongest peak of energy loss can lie far higher. Over 8 eV ε₁ often grazes zero, so the plasmon can be many eV wide, and another zero could have counted. Its energy hasn't been tested against measurement."], "caution": "The crystal's structure or ground state is in some doubt; see the notes after the results.", "structure": {"cell": {"a": 8.063, "c": 4.893}, "sites": [["Ni", "9d", 0.5, 0, 0.5], ["Zn", "3a", 0, 0, 0], ["Ga", "9e", 0.5, 0, 0]], "relaxed_in": "r²SCAN", "starting_structure": "a calculated one from the Alexandria database"}, "values": {"unscreened_plasma_energy_of_free_electrons_eV": 6.69, "polarisation_of_plasmon_and_onset": "none, as they are those of the mean ε", "lowest_plasmon_eV": 14.75, "interband_onset_eV": null, "reflectance_percent": {"450 nm": 44, "550 nm": 43, "633 nm": 49, "650 nm": 52}, "permittivity_at_633_nm": {"ε1": -3.2, "ε2": 8.7}, "interband_ε2": {"0.5 eV": 40, "0.75 eV": 21, "1 eV": 15, "1.25 eV": 8.8, "1.5 eV": 6.5, "2 eV": 8.2, "3 eV": 7.2, "5 eV": 10}, "plasmonic_quality_−ε1/ε2_at_633_nm": 0.37, "colour_CIELAB": {"L*": 72, "a*": 2, "b*": 1, "C*": 3}, "sunlight_absorbed_by_an_opaque_piece_percent": 35, "daylight_through_a_10_nm_film_percent": 41, "width_of_hyperbolic_range_eV": 0.0, "absorption_of_a_small_sphere_in_water_um2_per_um3": {"400 to 700 nm": 26, "700 to 1350 nm": 6.3}, "mean_interband_ε2_from_800_to_2500_nm": 16}, "ground_state": {"method": "r²SCAN", "program": "dft", "energy_above_hull_meV_per_atom": 84, "magnetic_order": "none"}, "notes_on_the_results": {"notes": ["The mean ε₁ first rises through zero at 2.31 eV, but with an ε₂ of 11 that is too damped to count as a plasmon. The lowest zero that is sharp, or has little loss, is the plasmon at 14.75 eV.", "Up to 8 eV, the mean ε₂ of the transitions between bands has local peaks of 11 at 2.5 eV and 15 at 4.0 eV. It is already over 1 at 0.3 eV, the lowest energy that is looked at, so no onset is given. A clear window, in which it stays under 1 just above the plasmon, is looked for only where the plasmon lies under 5 eV.", "At 633 nm, depending on the polarisation, it reflects 48% across c and 52% along c, a contrast of 3 points by the unrounded values.", "Between 0.5 and 5 eV, a small sphere of it in water absorbs with its most prominent peak at 2.96 eV, where its cross-section for each volume is 34 μm² per μm³ and ε is 0.85 + 6.2i for the polarisation that absorbs most. By 5 eV that cross-section has risen further, to 45. The sphere's plasmon needs ε₁ near −3.5 and a small ε₂.", "From 2.20 eV to 2.47 eV, ε₁ is negative for one polarisation and positive for another, and that is the widest of several such stretches. But to count as hyperbolic it has to be larger in size than ε₂ in both, and no such range is 0.05 eV wide. Within that stretch it comes nearest at 2.36 eV, where ε is 0.51 + 11i across c and −0.94 + 10i along c.", "The remaining notes are on the crystal's structure and ground state.", "The crystal lies 84 meV per atom above another structure of this formula, one from the Materials Project in space group Ia-3d."]}, "run_times": {"this_property": ["r²SCAN single point with independent-particle optics (7 atoms, 9×9×9 k-mesh, 99 bands, k·p interpolation between the k-points): 1.8 min on 4 vCPUs (Intel Xeon)."]}}